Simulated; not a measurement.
{"formula": "VRuPt2", "space_group": "Pmmn", "property": "magnetic ordering temperature, exchange couplings and magnons", "method": {"name": "r²SCAN linear response, with a classical Monte Carlo", "program": "The DFT code and UppASD 6.0.2"}, "notes": ["The spins are turned slightly, with all the electrons free to relax, and the energy is mapped on E = −Σ J e·e over pairs of unit vectors, so a positive J favours parallel spins.", "The model leaves out anisotropy, which can hold a collinear order against a small gain.", "The Curie–Weiss temperature is much rougher than an ordering temperature, and can have the wrong sign where couplings compete.", "A coupling's neighbours are the number of such pairs that an atom of its first site has, on average.", "The values leave out spin–orbit coupling.", "The remaining notes are on the crystal's structure and ground state.", "The magnetic orders were compared without spin–orbit coupling, which is strong on Ru, and can change which is lowest.", "r²SCAN can give a metal moments that are too large, or that the real one lacks, and can choose the wrong order."], "caution": "Some of these results are doubtful; see the notes after them.", "structure": {"origin_choice": 2, "cell": {"a": 4.36, "b": 5.407, "c": 4.84}, "sites": [["V", "2a", 0.25, 0.25, 0.1571], ["Ru", "2b", 0.25, 0.75, 0.1583], ["Pt", "4e", 0.25, 0.0007, 0.668]], "relaxed_in": "r²SCAN", "starting_structure": "a calculated one from the Alexandria database"}, "values": {"curie_temperature_K": null, "mean_field_temperature_K": null, "curie_weiss_temperature_K": 278, "model_keeps_the_order": false, "magnon_bandwidth_meV": null, "mean_spins_by_hirshfeld_partitioning_μB": {"V": 0.75}, "chief_couplings": [{"pair": "V–V", "distance_Å": 3.79, "neighbours": 4, "J_meV": 4.7}, {"pair": "V–V", "distance_Å": 4.36, "neighbours": 2, "J_meV": 2.1}, {"pair": "V–V", "distance_Å": 4.8, "neighbours": 4, "J_meV": -1.5}, {"pair": "V–V", "distance_Å": 4.84, "neighbours": 2, "J_meV": -2.7}, {"pair": "V–V", "distance_Å": 5.41, "neighbours": 2, "J_meV": 9.1}, {"pair": "V–V", "distance_Å": 7.25, "neighbours": 4, "J_meV": 2.6}, {"pair": "V–V", "distance_Å": 7.25, "neighbours": 8, "J_meV": 0.7}]}, "ground_state": {"method": "r²SCAN", "program": "dft", "energy_above_hull_meV_per_atom": 43, "magnetic_order": "ferrimagnetic"}, "notes_on_the_results": {"notes": ["In this calculation it is a metal. The moments on Ru (1.02 μB) and Pt (0.20 μB) count as induced, and not as spins. Induced moments are by Hirshfeld's partitioning. The spins of V are given the atoms' own moments, by Hirshfeld's partitioning, since the DFT code's figure for the moment that turns with each is much smaller, or of the other sign. The magnons depend on that choice, and are rough.", "All of one atom's couplings add up to: V +71.8 meV. The model fades them out between 12 and 24 Å, and each sum is of the faded ones, though the chief couplings are given whole. Couplings that aren't listed change these sums markedly.", "Cooled in UppASD, the model ends in a spiral with a period of about 39 Å, 0.39 meV per spin below this order. That gain is 1.1% of the cooled state's energy. In that state the V–V pairs at 4.80 Å that are parallel in this order have a mean cosine of +0.59, and the V–V pairs at 7.25 Å that are parallel in this order have a mean cosine of +0.83.", "In a classical Monte Carlo (UppASD) the cooled state orders at 229 K, against 280 K in mean field. Since that state isn't the collinear order that was calculated, neither of its temperatures is given as a value. Moments this small change their size as they turn, which the model leaves out, so the temperatures may be wrong by a factor of two or more.", "The response is on a k-mesh of 900 points, with a smearing of 0.1 eV.", "A metal's distant couplings converge slowly. In our test on 142 metals of up to 16 atoms, by the force theorem, a k-mesh 1.5 times as fine, with the couplings faded out by 36 Å, changed the mean-field temperature by a median 1%. It changed those stiffnesses and magnon speeds that we would give as values by a median 3%, and one in ten by over 14%, and it reversed the order's stability against small turns in 9 of the metals."]}, "run_times": {"this_property": ["r²SCAN single point (8 atoms, 120 k-points, spin-polarised, light settings): 19 s on 4 vCPUs (Intel Xeon).", "r²SCAN single point with exchange couplings (8 atoms, 900 k-points, spin-polarised): 25 min on 8 vCPUs (Intel Xeon).", "UppASD, classical Heisenberg Monte Carlo temperature scan with the model's ground state (2 spins and 1,018 couplings per cell, supercells of some thousands of spins): 11 min on 2 vCPUs (AMD EPYC).", "Together these used 3.7 vCPU-hours."]}}